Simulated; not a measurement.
{"title": "First ligand exchange, on TiN(111), with a full layer of NH in the places of the next N: SiH₃(NiPr₂) binds at N–H and loses NiPr₂ as HNiPr₂", "sort": "first ligand exchange", "process": "Steps of this sort occur in a precursor's half-cycle of atomic layer deposition. These molecules and this surface are one of many combinations that were calculated for comparison, and need not be a working process.", "equation": "N–H* + SiH₃(NiPr₂) → N–SiH₃* + HNiPr₂", "notation": "A star marks what is bound to the surface. NiPr₂ is diisopropylamido.", "surface": "TiN(111), with a full layer of NH in the places of the next N", "molecules": ["SiH₃(NiPr₂), (diisopropylamino)silane (DIPAS)", "HNiPr₂, diisopropylamine"], "series": [{"series": "on several surfaces: SiH₃(NiPr₂) binds at X–H and loses NiPr₂ as HNiPr₂", "what_changes": "the surface", "here": "TiN(111), with a full layer of NH in the places of the next N"}], "method": {"slab": "The slab was cut from the bulk crystal, with 7 atomic layers, of which 4 are Ti. The lowest 3 are held at the bulk's places. A held layer of O covers its back. The cell has r²SCAN+rVV10's own lattice constants. The full, ordered layer is an idealised ending. For this record DFT relaxed all but the 48 held atoms of the slab's 120 (Ti₄₈N₄₈H₁₂O₁₂), in a periodic cell of 10.35 by 10.35 Å at 120° (0.93 nm²) that is 27.5 Å high.", "dft": "Plane-wave PAW DFT in our DFT code, with a cutoff of 540 eV (around which the plane waves fade out), a 3×3 mesh of k-points shifted from Γ by 0.5 and 0.5 of a step, Gaussian smearing of 0.2 eV and a dipole correction. Each gas is one molecule in a box, at the same cutoff. Structures were converged on r²SCAN+rVV10's own forces, to 0.03 eV/Å unless a doubt says otherwise, by our optimiser, in which a learned potential only chooses the next point. Each energy is then a single point with a search for lower electronic states, magnetic ones included. The values in rev-vdW-DF2 and RPBE are such single points on r²SCAN+rVV10's structures, and not those methods' own minima or saddles. RPBE has no dispersion term, so can put a state that dispersion binds, as it does a large adsorbed molecule, far too high.", "search": "Paths were searched with the potential PET-MAD (PET-MAD-S 1.6, learned from r²SCAN without spin), with D3(BJ) added. From 3 choices of reacting atoms it relaxed 224 poses with the bonds half made, tried to climb from 32 of them to saddles, and drove the bonds from 20 other starts, and found 51 paths, repeats included. The choices were of these sorts: at an NH bonded to three Ti, with that group's own hydrogen; at an NH bonded to three Ti, with the proton of a neighbour, an NH bonded to three Ti. A second learned potential made 174 further searches for saddles and relaxed 200 poses of the adsorbed gas. The path that is given began as the second potential's proposal. 5 of the lowest paths were then tried in DFT. The record gives one that runs downhill from the gas if there is one, and otherwise the lowest, preferring those without side reactions. Each saddle has a negative curvature in DFT, and was followed down on both sides. A lower path, or another reaction altogether, may exist. Any barrier between the gas and the path's start wasn't searched for in DFT.", "zero_point_terms": "They are harmonic, from the vibrations of 14 atoms at and around the reacting bonds, with all the others held. Each is for r²SCAN+rVV10's own states, and needn't suit a method whose value is between others. None is given for a value whose free molecule isn't wholly among those atoms.", "warnings": "The optimiser's points go through the program's interface for dynamics, which can warn of a trajectory's energy whenever the search jumps to an unrelated structure. A real change of electronic state at a given structure shows against its single point, and is then listed as a doubt."}, "known_errors": ["This sort of step missed our check against measurements. Against 4 measured apparent activation energies, of silanes with silica's OH and of water with Al–CH₃, with zero-point terms added, r²SCAN+rVV10 was off by 0.27 eV on average (31% of their mean size), and too low in 2. On the same structures the error was 0.26 eV (30%) in HSE06-D3(BJ), 0.28 eV (33%) in rev-vdW-DF2, 0.48 eV (56%) in RPBE. Of 5 differences over 0.3 eV between those cases, r²SCAN+rVV10 had the right sign in 3, and was off by 0.45 eV (55%) on average. One reference was measured in supercritical CO₂, and one is our slope through two measured rates. No barrier of a metal precursor, or on a nitride, was checked. As a rough test of energies, one molecule's ligand exchanges in r²SCAN+rVV10 released this share of a whole cycle's measured heat, which includes the film's condensation: 72% for Al₂O₃.", "In 97 random steps of this kind, searched with one potential, a second search with twice the tries found a path more than 0.1 eV lower, or one with no barrier, in 16, where barriers averaged 0.9 eV. Three slower ones hadn't ended, and neither search can find a mechanism that wasn't among its routes.", "On our structures, mostly of non-metals, VASP's single points repeated 133 of r²SCAN+rVV10's barriers to 0.008 eV on average (1% of their mean size), and 159 reaction energies to 0.012 eV (1%). A finer k-mesh moved such values by under 0.01 eV on average (under 1%), and by 0.17 eV at most.", "Energies are electronic ones, extrapolated to no smearing, with no zero-point, thermal or entropy terms and no spin–orbit coupling. They hold for this slab and coverage, and the slab's size wasn't varied for this case."], "reacting_bonds": {"site_and_mechanism": "at an NH bonded to three Ti, with that group's own hydrogen", "bonds_to_form": ["H98–N128", "Si121–N97"], "bonds_to_break": ["N97–H98"], "bonds_free_to_break_or_stay": ["Si121–N128"]}, "outcome": "Two saddles were found on the path.", "values": [{"quantity": "barrier", "definition": "The energy of saddle 1 less that of the path's start. It's the path's largest rise from a minimum to a later saddle.", "eV": {"r²SCAN+rVV10": 1.54, "rev-vdW-DF2": 1.46, "RPBE": 2.11}, "agreement": "The slab's 2 methods with dispersion span 0.08 eV, or 5% of r²SCAN+rVV10's value.", "zero_point_term_to_add_eV": {"r²SCAN+rVV10": 0.01}}, {"quantity": "saddle's energy from the gas", "definition": "The energy of saddle 1 less that of the reactants apart. It's negative where the saddle lies below the gas's level.", "eV": {"r²SCAN+rVV10": 0.99, "rev-vdW-DF2": 1.0, "RPBE": 2.64}, "agreement": "The slab's 2 methods with dispersion agree on the sign, and span 0.01 eV, or 1% of r²SCAN+rVV10's value. RPBE, without dispersion, has the same sign as r²SCAN+rVV10."}, {"quantity": "reverse barrier", "definition": "The energy of saddle 1 less that of the path's end. It's the largest such rise on the way back from the path's end.", "eV": {"r²SCAN+rVV10": 2.27, "rev-vdW-DF2": 2.15, "RPBE": 2.58}, "agreement": "The slab's 2 methods with dispersion span 0.12 eV, or 5% of r²SCAN+rVV10's value.", "zero_point_term_to_add_eV": {"r²SCAN+rVV10": -0.05}}, {"quantity": "largest rise", "definition": "Each method's own largest rise from one state to a later one, between the reactants and the products, among the states that it calculated. In r²SCAN+rVV10 it's from the path's start to saddle 1.", "eV": {"r²SCAN+rVV10": 1.54, "rev-vdW-DF2": 1.46, "RPBE": 2.64}, "agreement": "The slab's 2 methods with dispersion span 0.08 eV, or 5% of r²SCAN+rVV10's value.", "zero_point_term_to_add_eV": {"r²SCAN+rVV10": 0.01}}, {"quantity": "adsorption energy", "definition": "The energy of the path's start less that of the reactants apart. It's negative where the gas binds, before it reacts. Only places near the reacting sites were searched.", "eV": {"r²SCAN+rVV10": -0.55, "rev-vdW-DF2": -0.46, "RPBE": 0.52}, "agreement": "The slab's 2 methods with dispersion agree on the sign, and span 0.09 eV, or 16% of r²SCAN+rVV10's value. RPBE, without dispersion, has the opposite sign to r²SCAN+rVV10."}, {"quantity": "reaction energy", "definition": "The energy of the products apart less that of the reactants apart. It's negative where the step releases energy. The surface after was relaxed from this path's end, and may not be in its lowest form.", "eV": {"r²SCAN+rVV10": -0.83, "rev-vdW-DF2": -0.78, "RPBE": -0.52}, "agreement": "The slab's 2 methods with dispersion agree on the sign, and span 0.05 eV, or 6% of r²SCAN+rVV10's value. RPBE, without dispersion, has the same sign as r²SCAN+rVV10."}, {"quantity": "reaction energy before anything leaves", "definition": "The energy of the path's end less that of the reactants apart.", "eV": {"r²SCAN+rVV10": -1.28, "rev-vdW-DF2": -1.15, "RPBE": 0.05}, "agreement": "The slab's 2 methods with dispersion agree on the sign, and span 0.13 eV, or 10% of r²SCAN+rVV10's value. RPBE, without dispersion, has the opposite sign to r²SCAN+rVV10."}, {"quantity": "desorption energy of what leaves", "definition": "The energy of the products apart less that of the path's end. It includes the surface's relaxation afterwards, and no barrier to it was searched for.", "eV": {"r²SCAN+rVV10": 0.45, "rev-vdW-DF2": 0.37, "RPBE": -0.57}, "agreement": "The slab's 2 methods with dispersion agree on the sign, and span 0.08 eV, or 18% of r²SCAN+rVV10's value. RPBE, without dispersion, has the opposite sign to r²SCAN+rVV10."}], "notes": ["A separate search over sites and conformers found no product of this equation alone that lies more than 0.05 eV below this path's.", "No rate is given, since the barrier or the vibrations that were calculated don't support one."], "states": {"about": "All of these are r²SCAN+rVV10's, unless a key names another method. An atom's number is its place in the cell, and a bonded neighbour is any atom within about 1.3 times the sum of the covalent radii, which at a saddle can be a mere contact. Energies count from the surface before the step, with any arriving gas far away. An imaginary wavenumber is from DFT's curvature along a direction that the optimiser's model gave, so its size is a lower limit. Stiff vibrations are the harmonic ones above 1300 cm⁻¹, of the atoms around the reacting bonds alone. Where a molecule has no bound empty level, its LUMO is a state of its box. The dipole is the whole cell's, and is positive where its positive end is on top.", "in_order": [{"state": "the surface before the step", "is": "a minimum", "lengths_Å": {"N97–H98": 1.01}, "stiff_vibrations_per_cm": [3510], "bonded_neighbours_Å": {"N97": "H98 1.01, Ti82 2.03, Ti79 2.03, Ti83 2.03", "H98": "N97 1.01"}, "bader_charges_e": {"N97": -1.45, "H98": 0.35}, "work_function_eV": 2.49, "dipole_e_Å": 1.76}, {"state": "the arriving gas", "is": "a molecule of SiC₆H₁₇N", "lengths_Å": {"Si121–N128": 1.72}, "stiff_vibrations_per_cm": [1375, 1408, 2146, 2210, 2216, 3000, 3030], "bonded_neighbours_Å": {"Si121": "H123 1.48, H124 1.48, H122 1.49, N128 1.72", "N128": "C126 1.47, C129 1.47, Si121 1.72"}, "bader_charges_e": {"Si121": 2.9, "N128": -1.54}, "homo_lumo_gap_eV": {"r²SCAN+rVV10": 4.97}}, {"state": "the path's start", "is": "a minimum", "energy_eV": -0.55, "lengths_Å": {"H98–N128": 3.12, "Si121–N97": 3.9, "N97–H98": 1.01, "Si121–N128": 1.73}, "bonded_neighbours_Å": {"N97": "H98 1.01, Ti83 2.03, Ti82 2.03, Ti79 2.03", "H98": "N97 1.01", "Si121": "H123 1.49, H124 1.49, H122 1.49, N128 1.73", "N128": "C129 1.47, C126 1.48, Si121 1.73"}, "bader_charges_e": {"N97": -1.45, "H98": 0.35, "Si121": 2.89, "N128": -1.53, "sum over the atoms from the gas": 0.0}, "work_function_eV": 2.48, "dipole_e_Å": 1.76}, {"state": "saddle 1", "is": "a saddle", "energy_eV": 0.99, "lengths_Å": {"H98–N128": 1.11, "Si121–N97": 3.1, "N97–H98": 1.72, "Si121–N128": 1.84}, "angles_deg": {"N97–H98–N128": 148, "Si121–N128–H98": 97, "H98–N97–Si121": 45, "N128–Si121–N97": 61}, "imaginary_wavenumber_per_cm": 46, "bonded_neighbours_Å": {"N97": "Ti82 1.96, Ti83 1.97, Ti79 1.97", "H98": "N128 1.11", "Si121": "H124 1.46, H123 1.47, H122 1.49, N128 1.84", "N128": "H98 1.11, C129 1.52, C126 1.54, Si121 1.84"}, "bader_charges_e": {"N97": -1.52, "H98": 0.5, "Si121": 2.85, "N128": -1.37}, "work_function_eV": 1.29, "dipole_e_Å": 2.37}, {"state": "intermediate 1", "is": "a minimum", "energy_eV": 0.55, "lengths_Å": {"H98–N128": 1.03, "Si121–N97": 1.92, "N97–H98": 2.49, "Si121–N128": 1.95}}, {"state": "saddle 2", "is": "a saddle", "energy_eV": 0.61, "lengths_Å": {"H98–N128": 1.03, "Si121–N97": 1.88, "N97–H98": 2.5, "Si121–N128": 2.04}, "angles_deg": {"N97–H98–N128": 99, "Si121–N128–H98": 102, "H98–N97–Si121": 67, "N128–Si121–N97": 93}, "imaginary_wavenumber_per_cm": 255, "bonded_neighbours_Å": {"N97": "Si121 1.88, Ti83 2.06, Ti79 2.09, Ti82 2.10", "H98": "N128 1.03", "Si121": "H124 1.49, H123 1.51, H122 1.55, N97 1.88, N128 2.04", "N128": "H98 1.03, C126 1.51, C129 1.51, Si121 2.04"}, "bader_charges_e": {"N97": -1.8, "H98": 0.41, "Si121": 2.9, "N128": -1.19}, "work_function_eV": 2.59, "dipole_e_Å": 1.71}, {"state": "the path's end", "is": "a minimum", "energy_eV": -1.28, "lengths_Å": {"H98–N128": 1.02, "Si121–N97": 1.7, "N97–H98": 4.28, "Si121–N128": 4.09}, "bonded_neighbours_Å": {"N97": "Si121 1.70, Ti82 2.05, Ti79 2.05, Ti83 2.06", "H98": "N128 1.02", "Si121": "H124 1.49, H122 1.49, H123 1.50, N97 1.70", "N128": "H98 1.02, C129 1.46, C126 1.47"}, "bader_charges_e": {"N97": -1.93, "H98": 0.35, "Si121": 2.9, "N128": -1.05}, "work_function_eV": 3.18, "dipole_e_Å": 1.4}, {"state": "the surface after the step", "is": "a minimum", "lengths_Å": {"Si121–N97": 1.7}, "stiff_vibrations_per_cm": [2127, 2128, 2152], "bonded_neighbours_Å": {"N97": "Si121 1.70, Ti82 2.05, Ti79 2.05, Ti83 2.06", "Si121": "H123 1.50, H124 1.50, H122 1.50, N97 1.70"}, "bader_charges_e": {"N97": -1.93, "Si121": 2.9}, "work_function_eV": 3.07, "dipole_e_Å": 1.46}, {"state": "the leaving gas", "is": "a molecule of C₆H₁₅N", "lengths_Å": {"H98–N128": 1.02}, "stiff_vibrations_per_cm": [1308, 1337, 1346, 1493, 2903, 3010, 3468], "bonded_neighbours_Å": {"H98": "N128 1.02", "N128": "H98 1.02, C126 1.46, C129 1.46"}, "bader_charges_e": {"H98": 0.33, "N128": -1.04}, "homo_lumo_gap_eV": {"r²SCAN+rVV10": 5.03}}]}, "structures": {"about": "Positions in Å of the reacting groups and the atoms that hold them, with the vacuum along +z. The slab is periodic in its plane, so two bonded atoms may be printed a cell apart. The minima and saddles are r²SCAN+rVV10's.", "the path's start": "Ti79 0.86 7.47 14.28; Ti82 3.45 5.98 14.28; Ti83 3.45 8.96 14.28; N97 2.59 7.47 15.36; H98 2.58 7.46 16.37; Si121 3.58 6.54 19.01; H122 3.54 5.97 20.39; H123 4.19 5.49 18.15; H124 2.17 6.75 18.58; C125 4.15 10.54 18.49; C126 3.47 9.26 18.93; C127 2.79 9.44 20.30; N128 4.36 8.07 18.86; C129 5.79 8.25 19.17; C130 6.07 8.61 20.63; C131 6.57 7.00 18.80; H132 4.92 10.87 19.19; H133 4.60 10.43 17.50; H134 3.41 11.34 18.43; H135 2.67 9.06 18.21; H136 3.51 9.68 21.08; H137 2.25 8.54 20.60; H138 2.06 10.26 20.25; H139 6.16 9.06 18.54; H140 5.66 7.85 21.30; H141 5.63 9.57 20.91; H142 7.14 8.68 20.80; H143 6.40 6.71 17.76; H144 7.64 7.18 18.93; H145 6.31 6.15 19.44", "saddle 1": "Ti79 0.91 7.47 14.39; Ti82 3.43 6.00 14.38; Ti83 3.44 8.93 14.36; N97 2.61 7.47 15.38; H98 3.23 7.90 16.93; Si121 2.60 6.14 18.18; H122 2.36 5.92 19.63; H123 3.76 5.33 17.78; H124 1.38 5.90 17.42; C125 2.32 10.30 18.56; C126 1.91 8.88 18.16; C127 0.80 8.39 19.08; N128 3.09 7.91 18.02; C129 4.34 8.29 18.79; C130 4.15 8.22 20.30; C131 5.55 7.46 18.37; H132 2.51 10.40 19.62; H133 3.18 10.67 18.01; H134 1.47 10.95 18.31; H135 1.53 8.91 17.13; H136 1.13 8.28 20.12; H137 0.36 7.45 18.74; H138 0.00 9.14 19.06; H139 4.54 9.32 18.50; H140 4.07 7.18 20.63; H141 3.26 8.75 20.64; H142 5.02 8.66 20.78; H143 5.66 7.42 17.29; H144 6.44 7.94 18.79; H145 5.50 6.45 18.77", "saddle 2": "Ti79 0.88 7.46 14.34; Ti82 3.44 5.99 14.33; Ti83 3.43 8.93 14.38; N97 2.58 7.47 15.55; H98 3.41 9.33 16.99; Si121 2.27 7.18 17.38; H122 2.42 7.00 18.91; H123 2.59 5.72 17.28; H124 0.81 7.48 17.47; C125 2.64 11.36 18.57; C126 2.05 9.97 18.35; C127 1.17 9.55 19.52; N128 3.10 8.98 17.91; C129 4.34 8.88 18.76; C130 4.10 8.85 20.26; C131 5.16 7.65 18.37; H132 3.18 11.43 19.52; H133 3.32 11.66 17.77; H134 1.83 12.09 18.61; H135 1.39 10.01 17.48; H136 1.65 9.70 20.49; H137 0.86 8.51 19.45; H138 0.28 10.18 19.50; H139 4.93 9.78 18.53; H140 3.43 8.03 20.53; H141 3.72 9.78 20.66; H142 5.07 8.66 20.75; H143 5.24 7.54 17.29; H144 6.17 7.74 18.77; H145 4.70 6.75 18.78", "the path's end": "Ti79 0.86 7.48 14.28; Ti82 3.45 5.98 14.29; Ti83 3.45 8.96 14.28; N97 2.59 7.47 15.40; H98 4.23 10.76 17.57; Si121 2.57 7.45 17.10; H122 3.95 7.45 17.69; H123 1.89 6.25 17.66; H124 1.86 8.63 17.68; C125 3.69 13.46 18.65; C126 3.09 12.06 18.65; C127 2.13 11.87 19.82; N128 4.07 10.96 18.55; C129 5.37 11.11 19.21; C130 5.25 11.12 20.73; C131 6.24 9.94 18.77; H132 4.26 13.67 19.55; H133 4.35 13.61 17.79; H134 2.89 14.21 18.59; H135 2.48 11.96 17.74; H136 2.62 12.01 20.78; H137 1.71 10.86 19.81; H138 1.31 12.59 19.76; H139 5.89 12.04 18.91; H140 4.69 10.24 21.06; H141 4.73 12.01 21.09; H142 6.24 11.10 21.18; H143 6.34 9.92 17.68; H144 7.24 10.02 19.19; H145 5.80 8.99 19.08"}, "run_times": ["search for the step's paths with the learned potential PET-MAD and D3(BJ) (145 atoms): 3,365 s on 16 vCPUs (Intel Xeon).", "first guesses at the step's saddles with the learned potential PET-MAD and D3(BJ) (145 atoms): 657 s on 16 vCPUs (AMD EPYC).", "searches for saddles and their ends with a learned potential, and not DFT, 3 runs (145 atoms): 12 to 181 s each on one shared H100.", "turning groups about their bonds, with no energies: 5 s on 4 vCPUs (AMD EPYC).", "relaxations with a learned potential, and not DFT, 2 runs (123 to 145 atoms): 17 to 35 s each on one shared H100.", "checks of the proposed structures with the learned potential PET-MAD and D3(BJ), 2 runs (145 atoms): 96 to 213 s each on 8 vCPUs (AMD EPYC).", "r²SCAN+rVV10 relaxation in our DFT code, with the learned potential PET-MAD choosing the steps, 9 runs (120 to 145 atoms): 115 to 493 s each on 16 vCPUs (AMD EPYC, Intel Xeon).", "r²SCAN+rVV10 single point in our DFT code, with a search for lower electronic states, 14 runs (120 to 145 atoms): 716 to 2,293 s each on 16 vCPUs (AMD EPYC, AMD EPYC 9755, Intel Xeon, Intel Xeon 6975P-C).", "r²SCAN+rVV10 relaxation of a molecule in our DFT code, with the learned potential PET-MAD choosing the steps, 3 runs (22 to 25 atoms): 29 to 86 s each on 8 vCPUs (AMD EPYC, Intel Xeon).", "r²SCAN+rVV10 single point of a molecule in our DFT code, with a search for lower electronic states, 3 runs (22 to 25 atoms): 34 to 128 s each on 8 vCPUs (AMD EPYC, Intel Xeon).", "r²SCAN+rVV10 search for saddles and their ends in our DFT code, with the learned potential PET-MAD choosing the steps, 2 runs (145 atoms): 5,852 to 6,927 s each on 16 vCPUs (AMD EPYC, Intel Xeon).", "search for the lowest product with the learned potential PET-MAD and D3(BJ) (145 atoms): 325 s on 16 vCPUs (AMD EPYC).", "rev-vdW-DF2 single point of a molecule in our DFT code, with a search for lower electronic states, 2 runs (22 to 25 atoms): 25 to 30 s each on 8 vCPUs (AMD EPYC).", "RPBE single point of a molecule in our DFT code, with a search for lower electronic states, 2 runs (22 to 25 atoms): 14 to 18 s each on 8 vCPUs (AMD EPYC).", "rev-vdW-DF2 single point in our DFT code, with a search for lower electronic states (120 atoms): 443 s on 16 vCPUs (AMD EPYC).", "RPBE single point in our DFT code, with a search for lower electronic states (120 atoms): 341 s on 16 vCPUs (AMD EPYC).", "rev-vdW-DF2 single points on 5 structures in our DFT code, with a search for lower electronic states (145 atoms): 6,765 s on 16 vCPUs (Intel Xeon).", "RPBE single points on 5 structures in our DFT code, with a search for lower electronic states (145 atoms): 1,792 s on 16 vCPUs (AMD EPYC).", "r²SCAN+rVV10 force constants by finite differences in our DFT code, 6 runs (120 to 145 atoms): 1,318 to 9,122 s each on 16 vCPUs (AMD EPYC, Intel Xeon).", "r²SCAN+rVV10 force constants by finite differences in our DFT code, 2 runs (22 to 25 atoms): 144 to 403 s each on 8 vCPUs (AMD EPYC)."]}